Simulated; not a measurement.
{"formula": "Ba4Se3Cl", "space_group": "I4/mmm", "property": "electric field gradients and quadrupole couplings", "method": {"name": "r²SCAN+rVV10", "program": "dft", "known_error": "In our tests on 74 crystals, 83 quadrupole couplings of various elements lay typically 10% from the measured ones, and within 25% four times in five, though small ones can be far off."}, "notes": ["The gradients are for atoms at rest. Vzz is the tensor's principal value of largest size. A coupling is the size of eQVzz/h, for the isotope's tabulated quadrupole moment Q (Stone, IAEA, INDC(NDS)-0833, 2021). A site's number counts its element's sites in the structure's order."], "structure": {"cell": {"a": 6.525, "c": 13.056}, "sites": [["Ba", "4c", 0, 0.5, 0], ["Ba", "4e", 0, 0, 0.2467], ["Se", "2a", 0, 0, 0], ["Se", "4d", 0, 0.5, 0.25], ["Cl", "2b", 0, 0, 0.5]], "relaxed_in": "r²SCAN+rVV10", "starting_structure": "a calculated one from the Alexandria database"}, "values": {"sites": {"Ba1": {"Vzz_1e21_V_per_m2": 12.4, "asymmetry": 0.03, "isotope": "137Ba", "quadrupole_coupling_size_MHz": 70.8, "highest_NQR_line_MHz": 35.4}, "Ba2": {"Vzz_1e21_V_per_m2": 6.96, "asymmetry": 0.0, "isotope": "137Ba", "quadrupole_coupling_size_MHz": 39.7, "highest_NQR_line_MHz": 19.9}, "Se1": {"Vzz_1e21_V_per_m2": -1.91, "asymmetry": 0.0}, "Se2": {"Vzz_1e21_V_per_m2": 1.25, "asymmetry": 0.0}, "Cl": {"Vzz_1e21_V_per_m2": -0.53, "asymmetry": 0.0, "Vzz_axis": "along c (towards a neighbouring Ba)", "isotope": "35Cl", "quadrupole_coupling_size_MHz": 1.05, "highest_NQR_line_MHz": 0.524}}}, "ground_state": {"method": "r²SCAN+rVV10", "program": "dft", "energy_above_hull_meV_per_atom": 7, "magnetic_order": "none"}, "notes_on_the_results": {"notes": ["By Löwdin's projections, Cl's p orbital along the axis of Vzz holds 1.82 electrons, and the two across it 1.81 each on average. These counts move charge from anions to cations, so they compare only between sites with like neighbours, and to about 0.03 electron. In our tests an imbalance of under 0.2 electron followed the gradient poorly.", "At Ba1, Ba2, Se1 and Se2, a coarser mesh of k-points may change the gradient by up to a quarter, or by 0.04 × 10²¹ V/m² where it is small."]}, "run_times": {"this_property": ["r²SCAN+rVV10 single point with electric field gradients, 2 runs (8 atoms): 16 s (800 k-points) and 19 s (1,600 k-points) on 16 vCPUs (Intel Xeon).", "r²SCAN+rVV10 single point (8 atoms, 392 k-points): 46 s on 4 vCPUs (Intel Xeon).", "Together these used 12 vCPU-minutes."]}}